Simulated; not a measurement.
{"formula": "SrMgZn2Ga", "space_group": "I4mm", "property": "optical response and colour of a metal", "method": {"name": "r²SCAN", "program": "dft", "known_error": "In our tests on 21 metals, its reflectance near 633 nm missed the measured one by 4 percentage points in the median, but by 19 to 28 in copper, TiN and AuAl₂, and in an earlier test by 38 in VN."}, "notes": ["The spectrum is that of independent particles, without local fields or spin–orbit coupling. The free electrons' damping isn't calculated, but taken as 0.1 eV. The transitions between bands are smeared by 0.1 eV, and their lifetimes, which would smooth peaks and dips, are left out.", "A reflectance is a flat surface's at normal incidence, and the colour is that of its mirror reflection in daylight. They and ε are means over polarisations. The film is free-standing and has that mean ε, and the sunlight is AM1.5G. The sphere is far smaller than the wavelength, and a value for a range is a mean over photon energy. The dip is the lowest clear local minimum from 390 to 750 nm, and its place is only rough.", "The lowest plasmon is taken as the first energy at which ε₁ rises through zero with an ε₂ under 2, or under 5 if that zero is sharp. The strongest peak of energy loss can lie far higher. Over 8 eV ε₁ often grazes zero, so the plasmon can be many eV wide, and another zero could have counted. Its energy hasn't been tested against measurement."], "structure": {"cell": {"a": 4.476, "c": 11.07}, "sites": [["Sr", "2a", 0, 0, 0], ["Mg", "2a", 0, 0, 0.3728], ["Zn", "4b", 0, 0.5, 0.2334], ["Ga", "2a", 0, 0, 0.6208]], "relaxed_in": "r²SCAN", "starting_structure": "a calculated one from the Open Quantum Materials Database"}, "values": {"unscreened_plasma_energy_of_free_electrons_eV": 5.47, "least_unscreened_plasma_energy_over_polarisations_eV": 5.41, "polarisation_of_plasmon_and_onset": "none, as they are those of the mean ε", "lowest_plasmon_eV": 11.27, "interband_onset_eV": null, "reflectance_percent": {"450 nm": 57, "550 nm": 63, "633 nm": 63, "650 nm": 63}, "permittivity_at_633_nm": {"ε1": -7.3, "ε2": 21}, "dip_in_reflectance": {"wavelength_nm": 490, "reflectance_percent": 51}, "interband_ε2": {"0.5 eV": 38, "0.75 eV": 31, "1 eV": 32, "1.25 eV": 27, "1.5 eV": 21, "2 eV": 20, "3 eV": 13, "5 eV": 3.6}, "plasmonic_quality_−ε1/ε2_at_633_nm": 0.35, "colour_CIELAB": {"L*": 82, "a*": 2, "b*": 6, "C*": 6}, "sunlight_absorbed_by_an_opaque_piece_percent": 35, "daylight_through_a_10_nm_film_percent": 26, "width_of_hyperbolic_range_eV": 0.0, "absorption_of_a_small_sphere_in_water_um2_per_um3": {"400 to 700 nm": 18, "700 to 1350 nm": 5.3}, "mean_interband_ε2_from_800_to_2500_nm": 29}, "ground_state": {"method": "r²SCAN", "program": "dft", "energy_above_hull_meV_per_atom": 101, "magnetic_order": "none"}, "notes_on_the_results": {"notes": ["The free electrons' plasma energy is 5.47 eV (5.4 across c and 5.6 along c). With the transitions between bands, the lowest plasmon lies at 11.27 eV, where the mean ε₁ rises through zero and ε₂, with the free electrons' part, is 0.38.", "The mean ε₂ of the transitions between bands is already over 1 at 0.3 eV, the lowest energy that is looked at, so no onset is given. A clear window, in which it stays under 1 just above the plasmon, is looked for only where the plasmon lies under 5 eV.", "Between 0.5 and 5 eV, a small sphere of it in water absorbs with its most prominent peak at 2.36 eV, where its cross-section for each volume is 24 μm² per μm³ and ε is −1.8 + 5.2i for the polarisation that absorbs most. By 5 eV that cross-section has risen further, to 146. The sphere's plasmon needs ε₁ near −3.5 and a small ε₂.", "From 2.43 eV to 2.90 eV, ε₁ is negative for one polarisation and positive for another. But to count as hyperbolic it has to be larger in size than ε₂ in both, and no such range is 0.05 eV wide. Within that stretch it comes nearest at 2.56 eV, where ε is −7.6 + 14i across c and 4.3 + 7.7i along c."]}, "run_times": {"this_property": ["r²SCAN single point with independent-particle optics (5 atoms, 512 k-points, 67 bands, k·p interpolation between the k-points): 84 s on 4 vCPUs (AMD EPYC)."]}}